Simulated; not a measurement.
{"material": "AlN with Sc on 8.33% of the cation sites, as a (0001) film at -2% biaxial strain", "series": ["AlN with 4 Sc on cation sites, in a cell of 48 formula units, as a film: the strain changes", "AlN with 4 X on cation sites, in a cell of 48 formula units, as a film at -2% strain: the element X changes", "AlN with n Sc on cation sites, in a cell of 48 formula units, as a film at -2% strain: the number n changes"], "method": "Plane-wave PAW DFT in our DFT code, with static nuclei, in a neutral periodic cell of 48 formula units, Al44Sc4N48. Structures were searched with the learned potential PET-MAD, which also proposed the steps, and relaxed on r²SCAN+rVV10's forces at the k-point (¼, ¼, ¼). Values in r²SCAN, PBEsol and LDA are each relaxed again in that functional, on its own lattice, and HSE06's are single points on the r²SCAN+rVV10 structures. Energies, gaps and charges are taken on four k-points that include Γ, after a search for lower electronic states, which also tries spin in the main method, and in the others if the gap is narrow. A gap is between the last filled and the first empty level there, a defect's included. The smooth cutoff is centred at 570 eV, or 510 eV in HSE06. The film is a bulk cell with no surfaces, whose plane is held at this strain from the same composition's stress-free wurtzite phase (positive is tensile). Its height is free. The cations are in one fixed quasi-random arrangement. Coordinations are Hoppe's effective ones, with their weighted bond lengths. The layered structure is the wurtzite's own cell, relaxed with each column's mean buckling held at zero, so it needn't be a minimum. Two cells' levels are lined up by the mean electrostatic potential at their N atoms. There is no vibrational, surface or interface energy.", "known_errors": ["The checks against measurements give mean differences, for r²SCAN+rVV10 unless another method is named. Our marks were set beforehand. A value's is in brackets, and changes between compositions or stresses have to be within 50% of their size, with 80% going the right way.", "The lattice constant a, against AlScN and GaScN films: 0.8% off on 13 values (mark 1%); the changes are 31% off; 9 of 9 go the right way. This met our marks.", "The ratio c/a, against AlScN, AlBN, GaScN and ZnMgO films: 0.9% off on 20 values (mark 1.5%); the changes are 33% off; 12 of 12 go the right way. This met our marks.", "The HSE06 gap, against AlScN, AlBN, AlYN and ZnMgO films: 12% off on 13 values (mark 10%); the changes are 39% off; 7 of 8 go the right way. This missed our marks.", "The dopant's share past which rock salt is lower than wurtzite, against where it first appears in films: 33% off on 4 values (mark 25%). This missed our marks. It's 49% against 35 to 40% in AlScN, 37% against 58% in ZnMgO, and 19% against 30% in AlCrN.", "Other dopants weren't checked, nor the effects of vacancies or strain.", "VASP's r²SCAN+rVV10 differs by 1% on 7 energies (of 339 meV per formula unit on average).", "In undoped crystals, on 33 energies (of 350 meV per formula unit on average), the differences from the RPA are 3% for r²SCAN+rVV10, 5% for r²SCAN, 9% for PBEsol, 6% for LDA and 4% for HSE06.", "A doped cell's stress-free phases are searched twice, the second time harder. So a lower form may remain.", "Another quasi-random arrangement of the dopants changed 36 energies between phases by 5% on average, and 27 meV per formula unit at most."], "energy_over_the_wurtzite_phase_meV_per_formula_unit": {"layered hexagonal (held flat)": {"r²SCAN+rVV10": 548.7, "r²SCAN": 551.3, "PBEsol": 504.6, "LDA": 516.7, "HSE06": 542.9, "methods_agree_on_the_sign": "yes"}}, "lowest_of_these": {"r²SCAN+rVV10": "wurtzite", "r²SCAN": "wurtzite", "PBEsol": "wurtzite", "LDA": "wurtzite", "HSE06": "wurtzite"}, "changes": {"from": "AlN with Sc on 8.33% of the cation sites, as a (0001) film at 0% biaxial strain", "the layered hexagonal (held flat) phase's energy over the wurtzite phase's, in meV per formula unit": {"r²SCAN+rVV10": 169.6, "r²SCAN": 166.0, "PBEsol": 165.8, "LDA": 173.5, "HSE06": 167.1, "methods_agree_on_the_sign": "yes"}, "the wurtzite phase's gap, in eV": {"r²SCAN+rVV10": 0.22, "r²SCAN": 0.22, "PBEsol": 0.29, "LDA": 0.2, "HSE06": 0.35, "methods_agree_on_the_sign": "yes"}, "the wurtzite phase's last filled and first empty levels, in eV": {"HSE06": [-0.27, 0.08]}}, "phases": {"wurtzite": {"search": "PET-MAD relaxed 17 starts, of which 17 kept this phase, and r²SCAN+rVV10 refined 1.", "r²SCAN+rVV10": {"a_A": 3.079, "c_A": 5.055, "c_over_a": 1.642, "mean_u": 0.3777, "least_and_most_buckling_of_a_column_A": [0.53, 0.66], "volume_per_cation_site_A3": 20.75, "by_element": {"Al": {"coordination": 4.0, "bond_A": 1.876, "bader_charge_e": 2.5}, "Sc": {"coordination": 4.0, "bond_A": 2.034, "bader_charge_e": 1.87}, "N": {"coordination": 3.9, "bond_A": 1.884, "bader_charge_e": -2.45}}, "mean_stress_in_the_plane_GPa": -9.5}, "r²SCAN": {"a_A": 3.082, "c_A": 5.062}, "PBEsol": {"a_A": 3.087, "c_A": 5.065}, "LDA": {"a_A": 3.063, "c_A": 5.025}, "gap_eV": {"r²SCAN+rVV10": 4.89, "r²SCAN": 4.91, "PBEsol": 4.3, "LDA": 4.31, "HSE06": 5.83}}, "layered hexagonal (held flat)": {"r²SCAN+rVV10": {"a_A": 3.079, "c_A": 4.53, "c_over_a": 1.471, "mean_u": 0.5, "least_and_most_buckling_of_a_column_A": [0.0, 0.0], "volume_per_cation_site_A3": 18.6, "by_element": {"Al": {"coordination": 3.2, "bond_A": 1.777, "bader_charge_e": 2.53}, "Sc": {"coordination": 4.0, "bond_A": 1.978, "bader_charge_e": 1.84}, "N": {"coordination": 3.2, "bond_A": 1.786, "bader_charge_e": -2.47}}, "mean_stress_in_the_plane_GPa": -49.5}, "r²SCAN": {"a_A": 3.082, "c_A": 4.553}, "PBEsol": {"a_A": 3.087, "c_A": 4.52}, "LDA": {"a_A": 3.063, "c_A": 4.463}, "gap_eV": {"r²SCAN+rVV10": 3.09, "r²SCAN": 3.13, "PBEsol": 2.58, "LDA": 2.52, "HSE06": 3.9}, "last_filled_and_first_empty_levels'_shifts_from_the_wurtzite_phase_eV": {"HSE06": [1.76, -0.17]}}}, "r²SCAN+rVV10_structure_of_the_wurtzite_phase": {"cell_A": [[9.237, 0.0, 0.0], [0.0, 10.666, 0.0], [0.0, 0.0, 10.111]], "fractional_positions": {"Al": "0.9992 0.0013 0.0002; 0.1656 0.2502 0.9996; 0.0010 0.1668 0.2503; 0.1619 0.4158 0.2477; 0.9962 0.9997 0.5002; 0.1624 0.2510 0.4999; 0.9999 0.1669 0.7497; 0.1634 0.4171 0.7531; 0.9988 0.5005 0.9998; 0.1650 0.7498 0.0004; 0.0019 0.6669 0.2500; 0.1628 0.9161 0.2467; 0.9957 0.4990 0.5008; 0.1619 0.7520 0.4999; 0.0006 0.6660 0.7498; 0.1636 0.9163 0.7542; 0.3326 0.0001 0.0009; 0.5004 0.2477 0.0039; 0.3309 0.1695 0.2476; 0.5032 0.4116 0.2481; 0.5043 0.2469 0.4964; 0.3316 0.1637 0.7528; 0.3316 0.5012 0.0058; 0.4980 0.7513 0.9967; 0.3304 0.6725 0.2482; 0.5006 0.9189 0.2465; 0.5032 0.7523 0.5041; 0.3297 0.6702 0.7523; 0.5010 0.9170 0.7538; 0.6679 0.0003 0.9997; 0.8337 0.2494 0.9999; 0.6686 0.1649 0.2498; 0.8356 0.4128 0.2503; 0.6715 0.9983 0.4998; 0.8335 0.2490 0.4995; 0.6681 0.1623 0.7491; 0.8369 0.4157 0.7507; 0.6688 0.4982 0.0011; 0.8364 0.7519 0.9974; 0.8365 0.9195 0.2496; 0.6736 0.4989 0.5021; 0.8351 0.7505 0.5038; 0.6698 0.6689 0.7505; 0.8351 0.9173 0.7506", "Sc": "0.3330 0.0000 0.4968; 0.5002 0.4140 0.7512; 0.3315 0.5017 0.4901; 0.6667 0.6681 0.2485", "N": "0.0002 0.0032 0.1869; 0.1650 0.2508 0.1861; 0.9989 0.1647 0.4390; 0.1501 0.4114 0.4324; 0.0002 0.0011 0.6887; 0.1670 0.2505 0.6895; 0.9999 0.1670 0.9373; 0.1661 0.4171 0.9417; 0.9979 0.5011 0.1870; 0.1645 0.7500 0.1867; 0.9984 0.6645 0.4392; 0.1516 0.9128 0.4323; 0.0000 0.4996 0.6890; 0.1643 0.7524 0.6886; 0.0005 0.6659 0.9369; 0.1650 0.9165 0.9419; 0.3311 0.0017 0.1918; 0.5008 0.2455 0.1898; 0.3314 0.1808 0.4328; 0.5162 0.4110 0.4365; 0.3313 0.9970 0.7016; 0.4996 0.2343 0.6825; 0.3330 0.1674 0.9409; 0.4984 0.4161 0.9545; 0.3331 0.5010 0.1979; 0.4881 0.7571 0.1805; 0.3335 0.6845 0.4342; 0.5148 0.9123 0.4325; 0.3213 0.5066 0.6930; 0.4994 0.7505 0.6929; 0.3315 0.6667 0.9400; 0.5008 0.9183 0.9404; 0.6687 0.9998 0.1868; 0.8349 0.2477 0.1881; 0.6700 0.1631 0.4374; 0.8343 0.4143 0.4380; 0.6682 0.9967 0.6884; 0.8328 0.2493 0.6883; 0.6667 0.1668 0.9378; 0.8342 0.4154 0.9379; 0.6697 0.4881 0.1855; 0.8464 0.7574 0.1831; 0.6682 0.6658 0.4527; 0.8343 0.9149 0.4382; 0.6795 0.5050 0.6879; 0.8363 0.7521 0.6914; 0.6674 0.6666 0.9415; 0.8339 0.9182 0.9374"}}, "run_times": ["one phase's search with PET-MAD, and its r²SCAN+rVV10 relaxations in our DFT code (96 atoms): 147 s on 4 vCPUs (AMD EPYC).", "one phase's search with PET-MAD, and its r²SCAN+rVV10 relaxations in our DFT code (96 atoms): 113 s on 8 vCPUs (AMD EPYC).", "one phase's r²SCAN+rVV10 relaxations in our DFT code as a clamped film, with starts and steps from PET-MAD (96 atoms): 170 s on 4 vCPUs (AMD EPYC).", "one route's r²SCAN+rVV10 relaxations and elastic bands in our DFT code, with starts and steps from PET-MAD (96 atoms): 496 s on 8 vCPUs (AMD EPYC).", "r²SCAN+rVV10 single points in our DFT code, with a search for lower electronic states and Bader charges (96 atoms): 224 s on 16 vCPUs (AMD EPYC).", "the phases, bands and saddle relaxed again in r²SCAN, in our DFT code, with steps from PET-MAD (96 atoms): 354 s on 8 vCPUs (AMD EPYC).", "r²SCAN single points in our DFT code, with a search for lower electronic states (96 atoms): 90 s on 16 vCPUs (AMD EPYC).", "the phases, bands and saddle relaxed again in PBEsol, in our DFT code, with steps from PET-MAD (96 atoms): 207 s on 8 vCPUs (AMD EPYC).", "PBEsol single points in our DFT code, with a search for lower electronic states (96 atoms): 22 s on 16 vCPUs (AMD EPYC).", "the phases, bands and saddle relaxed again in LDA, in our DFT code, with steps from PET-MAD (96 atoms): 356 s on 8 vCPUs (AMD EPYC).", "LDA single points in our DFT code, with a search for lower electronic states (96 atoms): 25 s on 16 vCPUs (AMD EPYC).", "HSE06 single points in our DFT code, with a search for lower electronic states (96 atoms): 24 s on one H200."]}